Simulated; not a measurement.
{"formula": "Mn6Ge2B", "space_group": "P-62m", "property": "dilute substitutional solute", "of": {"solute": "Si"}, "method": {"name": "r²SCAN supercell, relaxed in a fixed cell and corrected for its strain", "program": "dft", "known_error": "In pure non-magnetic metals, plain r²SCAN missed 22 measured heats of solution by 0.13 eV on average and up to 0.5, 32 changes of volume by 0.6 Å³ and up to 3.8, with transition metals' the worst, and 18 bindings with a vacancy by 0.07 eV and up to 0.2, and all three heats at saturation were 0.3 to 0.7 eV too high; no compound was checked; no magnet was checked in this functional."}, "notes": ["One atom of Si took the place of one of B or Ge or Mn in a ferromagnetic supercell of 81 atoms that repeats every 9.5 Å, and the atoms were relaxed in the fixed cell. Each of four unlike sites was calculated.", "An element's sites are numbered in the order in which the structure lists them.", "The remaining notes are on the crystal's structure and ground state.", "r²SCAN can give a metal moments that are too large, or that the real one lacks, and can choose the wrong order.", "r²SCAN's large moments on Mn made several metals' volumes over 5% too large in our tests."], "values": {"replaces": "B", "heat_of_solution_from_its_element_eV": -1.16, "chemical_potential_of_the_replaced_atom_for_that_heat_from_its_element_eV": -0.89, "heat_of_solution_at_saturation_eV": -0.26, "change_of_volume_Å3_per_solute_atom": 7.9, "solute_moment_μB": -0.2}, "structure": {"cell": {"a": 6.468, "c": 3.176}, "sites": [["Mn", "3f", 0.2347, 0, 0], ["Mn", "3g", 0.6109, 0, 0.5], ["Ge", "2c", "1/3", "2/3", 0], ["B", "1b", 0, 0, 0.5]], "relaxed_in": "r²SCAN", "starting_structure": "a guess, made by putting other elements into another crystal's structure, and relaxing or resizing it with learned potentials"}, "ground_state": {"method": "r²SCAN", "program": "dft", "energy_above_hull_meV_per_atom": 21, "magnetic_order": "ferromagnetic"}, "notes_on_the_results": {"notes": ["Its heat of solution on B is −1.16 eV, counted from Si (space group Fd-3m), so dissolving it gives off heat. By these energies the host lies above a mixture of other phases, and so can't grow in equilibrium. The conditions that those would set stand in for its growth, and of them the one that favours the solute most is taken, with a chemical potential, counted from the element at 0 K, of −0.89 eV for B, in equilibrium with solid MnB from the Materials Project, solid Mn₅Ge₂ from the Materials Project and solid Mn₄Ge from our own calculations. The heat would be −0.83 eV on Ge, 0.58 eV on Mn1 and 1.25 eV on Mn2, in the growth that favours each. So those differences needn't be site preferences. The Si prefers the site of B to that of Ge by 0.34 eV where the host is grown poorest in B or Ge, and the site of B to that of Ge by 0.40 eV where it is poorest in Mn. At saturation the heat on B is −0.26 eV, with chemical potentials, counted from the elements at 0 K, of −0.86 eV for Si and −0.85 eV for B, in equilibrium with solid MnB from the Materials Project, solid Mn₅Ge₂ from the Materials Project, solid Mn₅Ge₃ from the Materials Project and solid Mn₃Si from our own calculations. That heat depends on how stable solid Mn₃Si really is, for which only a predicted structure was used. With little or no cost even then, it may dissolve far beyond the dilute limit, or form a compound that isn't listed. The host lies 21 meV per atom above its competing phases of other formulas, and is taken as level with them for the chemical potentials, which is a convention: setting them by the host and some of those phases could move a heat by many times that much.", "With the Si on B, relaxing moves the nearest atoms: 9 Mn by 0.01 to 0.15 Å outwards. The Si stays on the site, and as nearest neighbours has 9 Mn at 2.35 to 2.52 Å. By the cell's stress and the host's bulk modulus, each atom of Si would swell the crystal by 7.9 Å³, or 62% of a mean atom's volume. For the fixed cell's strain, 0.02 eV has been taken off its energy there. For a large misfit, larger cells changed the heats by up to 0.2 eV in our three tests, and may change them by more. The Si has a moment of 0.17 μB, against the host's. It changes the crystal's net moment by −1.00 μB.", "On Ge the Si would change the volume by −3.6 Å³, has a moment of 0.21 μB against the host's, and has 9 Mn at 2.51 Å. On Mn1 it would change the volume by −5.2 Å³, has next to no moment, and has 2 B at 2.19 Å, 6 Mn at 2.50 to 2.60 Å and 2 Ge at 2.76 Å. On Mn2 it would change the volume by −2.4 Å³, has next to no moment, and has 1 B at 2.31 Å, 8 Mn at 2.46 to 3.20 Å and 4 Ge at 2.72 Å.", "No site between the atoms was calculated. Each cell was relaxed again after the Si had been pushed 0.3 Å off its place, so that no symmetry could hold it. That gained no more than 0.02 eV. A lower form may still have been missed. Zero-point motion and the entropy of vibrations are left out."]}, "run_times": {"this_property": ["Choice of a supercell: 2 s on 16 vCPUs (Intel Xeon).", "r²SCAN single point, 7 runs (spin-polarised): from 21 s (9 atoms, 1,350 k-points) to 14 min (81 atoms, 150 k-points) on 16 vCPUs, summing to 31 min.", "r²SCAN relaxation in a fixed cell, 12 runs (81 atoms, 3×3×3 k-mesh, spin-polarised): from 78 s (4 steps) to 8.2 min (5 steps) on 16 vCPUs, summing to 47 min.", "Together these used 21 vCPU-hours.", "Its runs, timed or not, include those on the perfect crystal, but not any shared ones behind its elements' energies and its competing phases."]}}